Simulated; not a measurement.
{"formula": "Sc3OsC3", "space_group": "Cmcm", "property": "plasma frequency and Fermi velocity", "method": {"name": "r²SCAN", "program": "The DFT code and BoltzTraP2 26.3.1", "known_error": "In our tests on 28 metals, its plasma frequencies missed the measured ones by 13% in the median and were mostly too high, most of all in the magnets Fe and FeSn, at 1.7 and 2.6 times the measured."}, "notes": ["BoltzTraP2 interpolated the bands from 468 irreducible k-points. The sums over the Fermi surface are at 300 K, without spin–orbit coupling. The plasma frequency is Drude's, unscreened. All electrons are taken to have one mean free path λ, which isn't calculated. Correlations that make electrons heavier are left out."], "values": {"plasma_frequency_eV": 2.69, "rms_fermi_velocity_1e5_m_per_s": 2.66, "resistivity_times_mean_free_path_1e-16_ohm_m2": 19.2, "lowest_plasma_frequency_eV": 2.01, "highest_plasma_frequency_eV": 3.37, "resistivity_times_mean_free_path_along_best_axis_1e-16_ohm_m2": 12.3, "resistivity_times_mean_free_path_along_worst_axis_1e-16_ohm_m2": 32.9}, "structure": {"cell": {"a": 8.285, "b": 9.732, "c": 4.725}, "sites": [["Sc", "4c", 0, 0.1079, 0.25], ["Sc", "8g", 0.22, 0.3805, 0.25], ["Os", "4c", 0, 0.686, 0.25], ["C", "4c", 0, 0.8808, 0.25], ["C", "8g", 0.2184, 0.622, 0.25]], "relaxed_in": "r²SCAN", "starting_structure": "a calculated one from the Alexandria database"}, "ground_state": {"method": "r²SCAN", "program": "dft", "energy_above_hull_meV_per_atom": 7, "magnetic_order": "none"}, "notes_on_the_results": {"notes": ["The plasma frequency is 3.37 eV along c, 2.50 along a and 2.01 along b, with a root mean square of 2.69. On their own k-mesh, these sums have 0.53 states per eV and atom at the Fermi level.", "The resistivity times λ is 12.3 × 10⁻¹⁶ Ω m² along c, 22.7 along a and 32.9 along b, with a harmonic mean of 19.2."]}, "run_times": {"this_property": ["r²SCAN single point with band energies, 5 runs (14 atoms, 224 k-points): from 7 s (bands at 75 k-points) to 12 s (bands at 320 k-points) on 16 vCPUs, summing to 50 s.", "BoltzTraP2, band interpolation and Boltzmann transport, 3 runs (14 atoms, 6 bands): from 3 s (75 irreducible k-points) to 3 s (468 irreducible k-points) on 4 vCPUs (Intel Xeon), summing to 9 s.", "Together these used 14 vCPU-minutes."]}}